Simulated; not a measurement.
{"property": "binding energies and charge levels of a defect pair", "host": "3C-SiC", "formula": "SiC", "space_group": "F-43m", "defect": "P on a site of Si next to a vacancy of C", "symbol": "P_Si–v_C", "method": "The defects' values and the gaps are calculated by DFT, and not measured. The main ones are the hybrid HSE06's, with r²SCAN's beside them where those were obtained. The program is the DFT code, a plane-wave PAW code, at 420 eV, with one mean-value k-point in each supercell. In every functional the cell is held at r²SCAN's lattice, and the host's sites and the distances between them are r²SCAN's. At each charge r²SCAN relaxed many starts in the small cell (sites, bonds made or broken, spins and random moves), and the best of those in the main cell. HSE06 then relaxed the best few at the charges that might be stable, with further starts where a carrier might settle on one atom. In the main cell the lowest states' energies add r²SCAN's change from that k-point to a 2×2×2 mesh. Charged cells have Kumagai and Oba's correction (Phys. Rev. B 89, 195205), by our own code, with the static permittivity. Band edges are the perfect crystal's in the same functional, a hybrid's from a coarse mesh plus r²SCAN's change to a fine one, and they aren't shifted to the measured gap. As a check of the size, r²SCAN's lowest structures were relaxed again in the large cell. There is no spin–orbit coupling, dispersion term or vibrational energy. Each run's spin is collinear and fixed. Open shells with no net spin were tried only on dangling bonds in a covalent crystal, or where some moments had turned over by themselves. Holes on separate anions were mostly tried only with parallel spins, so their net spin is undecided.", "known_error": "Against 60 measured levels of pairs, most of them in Si and none a deep one in an oxide, this method's HSE06 missed by 0.09 eV on average and by at most 0.42, so close levels or spins may be in the wrong order, and 14 of the 60 came out metastable or at or beyond a band's edge. Against 18 measured binding energies HSE06 missed by 0.21 eV on average and by at most 0.74, nearly always binding too strongly. Other functionals' values weren't checked against measurements. Levels in wide-gap oxides and nitrides are probably less sure, since they move with the share of exact exchange. The large cell moved about 95% of r²SCAN's levels and bindings by 0.09 eV or less, though it tends to move a layered host's further. Searching 61 defects again, with three times the random moves, found a lower state in HSE06 for 5 of them, by 0.2 to 0.5 eV, and at 7 of 183 stable charges.", "definitions": "The two parts are nearest neighbours of their kinds of site, and an interstitial lies beside its partner or on an atom beside it. A binding energy is the separate parts' energy less the pair's, so it's positive where they attract. At a fixed charge the parts share it in the cheapest way that their counted states allow, which may leave a hole (h⁺) or an electron (e⁻) to the crystal. At a given Fermi level each has its own stable charge, and electrons come and go at that level. A neutral defect is the lowest of its neutral state and its charged ones with their carriers given to the crystal, at the band's edge or self-trapped. Each charge has the lowest sites, shape and spin that were found for it, so a level may join states on unlike sites. Levels are thermodynamic. Stable charges, structures and unlabelled values are HSE06's. A level at or just beyond an edge is of a localised state, and may lie inside the real gap, above all where HSE06's is too narrow. Another functional's values are for the same charges, from its own valence band, and may lie outside its own gap. They're left out where no such state was obtained in it, or its lowest isn't counted. A state isn't counted if a carrier has over 30% of its weight spread on the far half of the atoms, so shallow, hydrogen-like levels are missing, and such a donor or acceptor shows as charged across the gap. Nor is one in which the host breaks down at an extreme charge, by joining its anions with more holes than the parts bring or by further atoms leaving their sites, though most that have a milder charge's shape do count, as do most pairs with v_O at +2. Such states weren't searched in full. A state's energy is its cell's less the perfect cell's, with its electrons exchanged at the valence band's top and no reservoir for its atoms. Its nearest atoms are in Å from its middle. An atom's moment is the spin in its share of the cell, which can be a neighbour's dangling bond's. A small v is a vacancy.", "notes_with_values_in_HSE06_unless_they_name_another_method": [], "band_gap_eV": {"HSE06": 2.23, "r2SCAN": 1.71}, "binding_energies": {"at_fixed_charge": [{"reaction": "P_Si(+1) + v_C(+2) → P_Si–v_C(+3)", "binding_eV": {"HSE06": -0.93, "r2SCAN": -0.85, "r2SCAN_in_the_large_cell": -0.85}}, {"reaction": "P_Si(+1) + v_C(+1) → P_Si–v_C(+2)", "binding_eV": {"HSE06": 0.14, "r2SCAN": 0.18, "r2SCAN_in_the_large_cell": 0.17}}, {"reaction": "P_Si(+1) + v_C(0) → P_Si–v_C(+1)", "binding_eV": {"HSE06": 0.87, "r2SCAN": 0.92, "r2SCAN_in_the_large_cell": 0.9}}, {"reaction": "P_Si(+1) + v_C(0) + e⁻ → P_Si–v_C(0)", "binding_eV": {"HSE06": 0.99}}], "by_fermi_level_in_HSE06": [{"fermi_level": "the valence band's top", "reaction": "P_Si(+1) + v_C(+2) → P_Si–v_C(+3)", "binding_eV": {"HSE06": -0.93}}, {"fermi_level": "mid-gap", "reaction": "P_Si(+1) + v_C(+2) + 2 e⁻ → P_Si–v_C(+1)", "binding_eV": {"HSE06": -0.47}}, {"fermi_level": "the conduction band's bottom", "reaction": "P_Si(+1) + v_C(0) + e⁻ → P_Si–v_C(0)", "binding_eV": {"HSE06": 0.99}}], "between_neutral_defects_in_HSE06": {"binding_eV": {"HSE06": 0.99}, "with_their_carriers_in_the_crystal": ["P_Si(+1)"]}, "further_apart_in_r2SCAN": {"charge": 1, "about": "Some pairings beyond nearest neighbours, on the nearest pair's kinds of site, each relaxed once at its spin, with no search. A negative energy means that it's bound more strongly.", "pairings": [{"sites_apart_Å": 3.61, "energy_above_the_nearest_pair_eV": {"r2SCAN": 0.83}}]}}, "stable_charges_in_HSE06": [3, 2, 1, 0], "charge_transition_levels": [{"transition": "(+3/+2)", "above_valence_band_eV": {"HSE06": 0.68, "r2SCAN": 0.28, "r2SCAN_in_the_large_cell": 0.27}, "below_conduction_band_in_HSE06_eV": 1.54}, {"transition": "(+2/+1)", "above_valence_band_eV": {"HSE06": 1.09, "r2SCAN": 0.78, "r2SCAN_in_the_large_cell": 0.77}, "below_conduction_band_in_HSE06_eV": 1.14}, {"transition": "(+1/0)", "above_valence_band_eV": {"HSE06": 2.1, "r2SCAN": 1.68, "r2SCAN_in_the_large_cell": 1.66}, "below_conduction_band_in_HSE06_eV": 0.12}], "parts_alone": {"P_Si": {"stable_charges_in_HSE06": [1], "charge_transition_levels": []}, "v_C": {"stable_charges_in_HSE06": [2, 1, 0], "charge_transition_levels": [{"transition": "(+2/+1)", "above_valence_band_eV": {"HSE06": 1.75, "r2SCAN": 1.3, "r2SCAN_in_the_large_cell": 1.29}, "below_conduction_band_in_HSE06_eV": 0.47}, {"transition": "(+1/0)", "above_valence_band_eV": {"HSE06": 1.82, "r2SCAN": 1.52, "r2SCAN_in_the_large_cell": 1.5}, "below_conduction_band_in_HSE06_eV": 0.41}]}}, "states": [{"method": "HSE06, with r²SCAN's change to the finer mesh in its energy", "charge": 3, "stable_for_fermi_levels_eV": [0.0, 0.68], "net_spin_μB": 0, "structure": "One P lies on a 4-fold site of Si, with 3 C at 1.82 Å. A 4-fold site of C is empty, 1.91 Å from the P.", "energy_eV": {"HSE06": 132.542}, "of_which_Kumagai_Oba_correction_eV": 1.163, "nearest_atoms": ["P -0.55 -0.55 -0.55", "C -1.59 -1.59 0.52", "C -1.59 0.52 -1.59", "C 0.52 -1.59 -1.59", "Si -0.68 1.78 1.78", "Si 1.78 -0.68 1.78", "Si 1.78 1.78 -0.69"]}, {"method": "HSE06, with r²SCAN's change to the finer mesh in its energy", "charge": 2, "stable_for_fermi_levels_eV": [0.68, 1.09], "net_spin_μB": 1, "structure": "One P lies on a 4-fold site of Si, with 3 C at 1.82 Å. A 4-fold site of C is empty, 1.99 Å from the P. Its largest moments, in μB, are 0.33 on P.", "energy_eV": {"HSE06": 133.225}, "of_which_Kumagai_Oba_correction_eV": 0.5, "nearest_atoms": ["P 0.57 -0.58 0.58", "C -0.52 -1.60 1.60", "C 1.60 0.53 1.60", "C 1.60 -1.60 -0.53", "Si 0.53 1.74 -1.74", "Si -1.73 -0.53 -1.74", "Si -1.73 1.74 0.53"]}, {"method": "HSE06, with r²SCAN's change to the finer mesh in its energy", "charge": 1, "stable_for_fermi_levels_eV": [1.09, 2.1], "net_spin_μB": 0, "structure": "One P lies on a 4-fold site of Si, with 3 C at 1.85 Å. A 4-fold site of C is empty, 1.96 Å from the P.", "energy_eV": {"HSE06": 134.313}, "of_which_Kumagai_Oba_correction_eV": 0.106, "nearest_atoms": ["P 0.56 0.56 -0.57", "C -0.50 1.64 -1.64", "C 1.64 -0.50 -1.64", "C 1.64 1.64 0.50", "Si 0.45 -1.69 1.69", "Si -1.69 -1.69 -0.45", "Si -1.69 0.45 1.69"]}, {"method": "HSE06, with r²SCAN's change to the finer mesh in its energy", "charge": 0, "stable_for_fermi_levels_eV": [2.1, 2.23], "net_spin_μB": 1, "structure": "One P lies on a 4-fold site of Si, with 3 C at 1.85 to 1.87 Å. A 4-fold site of C is empty, 1.92 Å from the P. Its largest moments, in μB, are 0.39 on Si.", "energy_eV": {"HSE06": 136.417}, "of_which_Kumagai_Oba_correction_eV": 0, "nearest_atoms": ["P 0.55 0.55 -0.56", "Si 0.35 -1.52 1.70", "Si -1.52 0.35 1.70", "C 1.63 -0.49 -1.64", "C -0.49 1.63 -1.64", "C 1.64 1.64 0.50", "Si -1.69 -1.69 -0.53"]}, {"method": "HSE06, with r²SCAN's change to the finer mesh in its energy", "charge": -1, "stable_for_fermi_levels_eV": null, "net_spin_μB": 0, "structure": "One P lies on a 4-fold site of Si, with 3 C at 1.86 to 1.87 Å. A 4-fold site of C is empty, 1.90 Å from the P. Of the host's other atoms, these have drawn together: Si–Si from 3.08 to 2.55 Å and Si–Si from 3.08 to 2.55 Å.", "energy_eV": {"HSE06": 138.934}, "of_which_Kumagai_Oba_correction_eV": 0.175}], "search": {"charges_tried": [-1, 0, 1, 2, 3, 4, 5], "r2SCAN_relaxations_in_the_small_cell": 269, "r2SCAN_relaxations_in_the_main_cell": 52, "HSE06_relaxations": 10}, "host_crystal": {"lattice": "relaxed in r²SCAN", "primitive_cell_Å": ["2.1781 -2.1781 0.0000", "-2.1781 0.0000 -2.1781", "2.1781 2.1781 0.0000"], "atoms_Å": ["Si 0.0000 0.0000 0.0000", "C 1.0891 -1.0891 -1.0891"], "static_permittivity_in_r2SCAN_xx_yy_zz": [9.8, 9.8, 9.8], "supercells": {"small": {"atoms": 90, "nearest_image_Å": 10.2}, "main": {"atoms": 216, "nearest_image_Å": 13.1, "matrix": [[-3, 0, 3], [-3, 0, -3], [-3, -6, -3]], "k_point": [0.23, -0.23, -0.25]}, "large": {"atoms": 512, "nearest_image_Å": 17.4}}}, "run_times": ["search of many r²SCAN relaxations, four at a time, in the small cell, 12 runs (89 to 90 atoms): 317 to 868 s each on 16 vCPUs (AMD EPYC).", "r²SCAN relaxation, in the main cell, 54 runs: 47 to 356 s each on 8 vCPUs (AMD EPYC, Intel Xeon).", "HSE06 band edges, in the primitive cell (2 atoms): 6 s on 32 vCPUs (AMD EPYC).", "r²SCAN band edges, in the primitive cell, 2 runs (2 atoms): 4 to 17 s each on 32 vCPUs (AMD EPYC).", "HSE06 relaxation, in the main cell, 11 runs: 5 to 12 s each on one H100.", "r²SCAN single point, in the main cell on 2×2×2 k-points, 12 runs: 42 to 198 s each on 16 vCPUs (AMD EPYC).", "r²SCAN single point, in the main cell, 5 runs: 41 to 87 s each on 8 vCPUs (AMD EPYC).", "r²SCAN relaxation, in the large cell, 5 runs: 6 to 10 s each on one H100."]}